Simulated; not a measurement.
{"title": "First ligand exchange, on hydroxylated monoclinic HfO₂(-111), with 2.3 terminal OH and 2.3 bridging OH per nm²: Ir(acac)₃ binds at O–H and loses acac as Hacac", "sort": "first ligand exchange", "process": "Steps of this sort occur in a precursor's half-cycle of atomic layer deposition. These molecules and this surface are one of many combinations that were calculated for comparison, and need not be a working process.", "equation": "O–H* + Ir(acac)₃ → O–Ir(acac)₂* + Hacac", "notation": "A star marks what is bound to the surface. acac is acetylacetonato.", "surface": "hydroxylated monoclinic HfO₂(-111), with 2.3 terminal OH and 2.3 bridging OH per nm²", "molecules": ["Ir(acac)₃, tris(acetylacetonato)iridium", "Hacac, acetylacetone (enol)"], "series": [{"series": "on several surfaces: Ir(acac)₃ binds at X–H and loses acac as Hacac", "what_changes": "the surface", "here": "hydroxylated monoclinic HfO₂(-111), with 2.3 terminal OH and 2.3 bridging OH per nm²"}, {"series": "on hydroxylated monoclinic HfO₂(-111), with 2.3 terminal OH and 2.3 bridging OH per nm²: M(acac)₃ binds at O–H and loses acac as Hacac", "what_changes": "the central atom M", "here": "Ir"}], "method": {"slab": "The slab was cut from the bulk crystal, with 3 trilayers, of which the lowest is held. Water was split on it, at places that were sought with the learned potential PET-MAD and ranked in r²SCAN+rVV10. Its back has the same ending, which is held too. The cell has r²SCAN+rVV10's own lattice constants. A terminal OH can lean over to bridge two Hf at almost no change of energy, so an adsorbate can move it. On the like face of ZrO₂ every OH is bridging. For this record DFT relaxed all but the 45 held atoms of the slab's 126 (Hf₃₆H₁₂O₇₈), in a periodic cell of 11.87 by 12.09 Å at 114° (1.31 nm²) that is 30 Å high.", "dft": "Plane-wave PAW DFT in our DFT code, with a cutoff of 570 eV (around which the plane waves fade out), the Γ point alone, Gaussian smearing of 0.01 eV and a dipole correction. Each gas is one molecule in a box, at the same cutoff. Structures were converged on r²SCAN+rVV10's own forces, to 0.03 eV/Å unless a doubt says otherwise, by our optimiser, in which a learned potential only chooses the next point. Each energy is then a single point with a search for lower electronic states, magnetic ones included. The values in HSE06-D3(BJ), rev-vdW-DF2, RPBE and ωB97M-V are such single points on r²SCAN+rVV10's structures, and not those methods' own minima or saddles. RPBE has no dispersion term, so can put a state that dispersion binds, as it does a large adsorbed molecule, far too high.", "search": "Paths were searched with the potential PET-MAD (PET-MAD-S 1.6, learned from r²SCAN without spin), with D3(BJ) added. From 26 choices of reacting atoms it relaxed 224 poses with the bonds half made, tried to climb from 34 of them to saddles, and drove the bonds from 20 other starts, and found 16 paths, repeats included. The choices were of these sorts: at an OH bonded to one Hf, with that group's own hydrogen; at an OH bonded to two Hf, with that group's own hydrogen; at an OH bonded to two Hf, with the proton of a neighbour, an OH bonded to one Hf; at an OH bonded to one Hf, with the proton of a neighbour, an OH bonded to two Hf; at an O atom bonded to three Hf, with the proton of a neighbour, an OH bonded to two Hf; at an O atom bonded to three Hf, with the proton of a neighbour, an OH bonded to one Hf; at an OH bonded to one Hf, with that group's own hydrogen, from a start that also touches an O atom bonded to three Hf; at an OH bonded to two Hf, with that group's own hydrogen, from a start that also touches an OH bonded to one Hf; and 2 more. A second learned potential made 191 further searches for saddles and relaxed 200 poses of the adsorbed gas. 6 of the lowest paths were then tried in DFT. Each saddle has a negative curvature in DFT, and was followed down on both sides. A lower path, or another reaction altogether, may exist. Any barrier between the gas and the path's start wasn't searched for in DFT.", "zero_point_terms": "They are harmonic, from the vibrations of 12 atoms at and around the reacting bonds, with all the others held. Each is for r²SCAN+rVV10's own states, and needn't suit a method whose value is between others. None is given for a value whose free molecule isn't wholly among those atoms.", "warnings": "The optimiser's points go through the program's interface for dynamics, which can warn of a trajectory's energy whenever the search jumps to an unrelated structure. A real change of electronic state at a given structure shows against its single point, and is then listed as a doubt."}, "known_errors": ["This sort of step missed our check against measurements. Against 4 measured apparent activation energies, of silanes with silica's OH and of water with Al–CH₃, with zero-point terms added, r²SCAN+rVV10 was off by 0.27 eV on average (31% of their mean size), and too low in 2. On the same structures the error was 0.26 eV (30%) in HSE06-D3(BJ), 0.28 eV (33%) in rev-vdW-DF2, 0.48 eV (56%) in RPBE. Of 5 differences over 0.3 eV between those cases, r²SCAN+rVV10 had the right sign in 3, and was off by 0.45 eV (55%) on average. One reference was measured in supercritical CO₂, and one is our slope through two measured rates. No barrier of a metal precursor, or on a nitride, was checked. As a rough test of energies, one molecule's ligand exchanges in r²SCAN+rVV10 released this share of a whole cycle's measured heat, which includes the film's condensation: 72% for Al₂O₃.", "In 97 random steps of this kind, searched with one potential, a second search with twice the tries found a path more than 0.1 eV lower, or one with no barrier, in 16, where barriers averaged 0.9 eV. Three slower ones hadn't ended, and neither search can find a mechanism that wasn't among its routes.", "On our structures, mostly of non-metals, VASP's single points repeated 133 of r²SCAN+rVV10's barriers to 0.008 eV on average (1% of their mean size), and 159 reaction energies to 0.012 eV (1%). A finer k-mesh moved such values by under 0.01 eV on average (under 1%), and by 0.17 eV at most.", "Energies are electronic ones, extrapolated to no smearing, with no zero-point, thermal or entropy terms and no spin–orbit coupling. They hold for this slab and coverage, and the slab's size wasn't varied for this case."], "doubts": ["Some of these results are doubtful; see the notes after them."], "reacting_bonds": {"site_and_mechanism": "at an OH bonded to one Hf, with that group's own hydrogen", "bonds_to_form": ["H124–O144", "Ir127–O121"], "bonds_to_break": ["O121–H124"], "bonds_free_to_break_or_stay": ["Ir127–O144", "Ir127–O148"]}, "outcome": "Two saddles were found on the path. The path's largest rise is from intermediate 1 to the products apart.", "values": [{"quantity": "barrier", "definition": "The energy of saddle 1 less that of the adsorbed complex. It's the path's largest rise from a minimum to a later saddle. The path itself starts 0.31 eV above the latter, and no barrier between those two was calculated.", "eV": {"r²SCAN+rVV10": 1.68, "HSE06-D3(BJ)": 1.71, "rev-vdW-DF2": 1.67, "RPBE": 1.83, "ωB97M-V": 1.61}, "agreement": "The slab's 4 methods with dispersion span 0.10 eV, or 6% of r²SCAN+rVV10's value.", "zero_point_term_to_add_eV": {"r²SCAN+rVV10": -0.01}}, {"quantity": "saddle's energy from the gas", "definition": "The energy of saddle 1 less that of the reactants apart. It's negative where the saddle lies below the gas's level.", "eV": {"r²SCAN+rVV10": 0.37, "HSE06-D3(BJ)": 0.16, "rev-vdW-DF2": 0.69, "RPBE": 2.63, "ωB97M-V": 0.17}, "agreement": "The slab's 4 methods with dispersion agree on the sign, and span 0.53 eV, or 143% of r²SCAN+rVV10's value. RPBE, without dispersion, has the same sign as r²SCAN+rVV10."}, {"quantity": "reverse barrier, out of an earlier well", "definition": "The energy of saddle 1 less that of intermediate 1. It's the largest such rise on the way back from the path's end. Intermediate 1 comes before the step's own change is complete, and from the path's end back to it the largest rise is only 0.05 eV in r²SCAN+rVV10.", "eV": {"r²SCAN+rVV10": 2.57, "HSE06-D3(BJ)": 2.62, "rev-vdW-DF2": 2.35, "RPBE": 1.63, "ωB97M-V": 2.61}, "agreement": "The slab's 4 methods with dispersion span 0.27 eV, or 11% of r²SCAN+rVV10's value.", "zero_point_term_to_add_eV": {"r²SCAN+rVV10": -0.04}}, {"quantity": "largest rise", "definition": "Each method's own largest rise from one state to a later one, between the reactants and the products, among the states that it calculated. In r²SCAN+rVV10 it's from intermediate 1 to the products apart.", "eV": {"r²SCAN+rVV10": 3.06, "HSE06-D3(BJ)": 3.08, "rev-vdW-DF2": 2.57, "RPBE": 2.63, "ωB97M-V": 3.34}, "agreement": "The slab's 4 methods with dispersion span 0.77 eV, or 25% of r²SCAN+rVV10's value."}, {"quantity": "adsorption energy", "definition": "The energy of intermediate 1 less that of the reactants apart. It's negative where the gas binds. But that state lies past the path's highest saddle, so it isn't the one in which the gas first binds. The value includes a change in the gas, in which Ir127–O144 parted. Only places near the reacting sites were searched.", "eV": {"r²SCAN+rVV10": -2.2, "HSE06-D3(BJ)": -2.46, "rev-vdW-DF2": -1.66, "RPBE": 1.0, "ωB97M-V": -2.44}, "agreement": "The slab's 4 methods with dispersion agree on the sign, and span 0.80 eV, or 36% of r²SCAN+rVV10's value. RPBE, without dispersion, has the opposite sign to r²SCAN+rVV10."}, {"quantity": "reaction energy", "definition": "The energy of the products apart less that of the reactants apart. It's negative where the step releases energy. The surface after was relaxed from this path's end, and may not be in its lowest form.", "eV": {"r²SCAN+rVV10": 0.86, "HSE06-D3(BJ)": 0.61, "rev-vdW-DF2": 0.91, "RPBE": 1.97, "ωB97M-V": 0.9}, "agreement": "The slab's 4 methods with dispersion agree on the sign, and span 0.30 eV, or 35% of r²SCAN+rVV10's value. RPBE, without dispersion, has the same sign as r²SCAN+rVV10."}, {"quantity": "reaction energy to the lowest product found", "definition": "The same equation's energy, to the lowest product of a separate search over sites and conformers, which a learned potential proposed and DFT relaxed. No path to that product was calculated. This case's series take this value. Its route or site, before it relaxed: at an OH bonded to one Hf, with the proton of a neighbour, an OH bonded to two Hf. In it O115 is bonded to Ir127, Hf92 and Hf108; O121 is bonded to H124, Ir127 and Hf97; Ir127 is bonded to O158, O162, O115, O130, O134 and O121.", "eV": {"r²SCAN+rVV10": -1.08, "HSE06-D3(BJ)": -1.4, "rev-vdW-DF2": -0.79, "RPBE": 0.63, "ωB97M-V": -1.27}, "agreement": "The slab's 4 methods with dispersion agree on the sign, and span 0.61 eV, or 56% of r²SCAN+rVV10's value. RPBE, without dispersion, has the opposite sign to r²SCAN+rVV10."}, {"quantity": "reaction energy before anything leaves", "definition": "The energy of the path's end less that of the reactants apart.", "eV": {"r²SCAN+rVV10": -1.13, "HSE06-D3(BJ)": -1.31, "rev-vdW-DF2": -0.72, "RPBE": 1.94, "ωB97M-V": -1.21}, "agreement": "The slab's 4 methods with dispersion agree on the sign, and span 0.59 eV, or 52% of r²SCAN+rVV10's value. RPBE, without dispersion, has the opposite sign to r²SCAN+rVV10."}, {"quantity": "desorption energy of what leaves", "definition": "The energy of the products apart less that of the path's end. It includes the surface's relaxation afterwards, and no barrier to it was searched for.", "eV": {"r²SCAN+rVV10": 1.99, "HSE06-D3(BJ)": 1.92, "rev-vdW-DF2": 1.63, "RPBE": 0.03, "ωB97M-V": 2.11}, "agreement": "The slab's 4 methods with dispersion agree on the sign, and span 0.48 eV, or 24% of r²SCAN+rVV10's value."}], "notes": ["No rate is given, since the barrier or the vibrations that were calculated don't support one."], "states": {"about": "All of these are r²SCAN+rVV10's, unless a key names another method. An atom's number is its place in the cell, and a bonded neighbour is any atom within about 1.3 times the sum of the covalent radii, which at a saddle can be a mere contact. Energies count from the surface before the step, with any arriving gas far away. An imaginary wavenumber is from DFT's curvature along a direction that the optimiser's model gave, so its size is a lower limit. Stiff vibrations are the harmonic ones above 1300 cm⁻¹, of the atoms around the reacting bonds alone. A slab's gap and edges are those of the whole thin slab at its k-points, surface states and underside included, so they aren't the material's own. Where a molecule has no bound empty level, its LUMO is a state of its box. The dipole is the whole cell's, and is positive where its positive end is on top.", "in_order": [{"state": "the surface before the step", "is": "a minimum", "lengths_Å": {"O121–H124": 0.96}, "stiff_vibrations_per_cm": [3840], "bonded_neighbours_Å": {"O121": "H124 0.96, Hf97 2.03", "H124": "O121 0.96"}, "bader_charges_e": {"O121": -1.25, "H124": 0.57}, "gap_eV": {"r²SCAN+rVV10": 4.86, "HSE06-D3(BJ)": 5.98}, "band_edges_from_the_vacuum_eV": {"r²SCAN+rVV10": {"highest_filled": -7.01, "lowest_empty": -2.15}, "HSE06-D3(BJ)": {"highest_filled": -7.74, "lowest_empty": -1.76}}, "dipole_e_Å": 0.01}, {"state": "the arriving gas", "is": "a molecule of IrC₁₅H₂₁O₆", "lengths_Å": {"Ir127–O144": 2.0, "Ir127–O148": 2.01}, "stiff_vibrations_per_cm": [1440, 1529], "bonded_neighbours_Å": {"Ir127": "O144 2.00, O158 2.00, O162 2.00, O134 2.00, O148 2.01, O130 2.01", "O144": "C143 1.28, Ir127 2.00", "O148": "C146 1.28, Ir127 2.01"}, "bader_charges_e": {"Ir127": 1.67, "O144": -1.14, "O148": -1.14}, "homo_lumo_gap_eV": {"r²SCAN+rVV10": 2.82, "HSE06-D3(BJ)": 3.86}}, {"state": "the adsorbed complex", "is": "a minimum off the path, the lowest that was found with the gas whole, which may lie at another site", "energy_eV": -1.32, "lengths_Å": {"Ir127–O144": 2.0, "Ir127–O148": 2.0, "H139–Hf100": 2.69, "H149–Hf102": 2.7}, "stiff_vibrations_per_cm": [1432, 1523, 3784], "bonded_neighbours_Å": {"Hf100": "O79 1.98, O103 2.10, O112 2.13, O94 2.13, O109 2.14, O88 2.24", "Hf102": "O81 1.98, O104 2.11, O114 2.11, O96 2.13, O110 2.17, O90 2.25", "Ir127": "O158 2.00, O130 2.00, O148 2.00, O162 2.00, O144 2.00, O134 2.01", "H139": "C133 1.10", "O144": "C143 1.28, Ir127 2.00", "O148": "C146 1.28, Ir127 2.00", "H149": "C142 1.09"}, "bader_charges_e": {"Hf100": 2.69, "Hf102": 2.69, "Ir127": 1.66, "H139": -0.01, "O144": -1.14, "O148": -1.13, "H149": 0.0, "sum over the atoms from the gas": -0.01}, "gap_eV": {"r²SCAN+rVV10": 2.83, "HSE06-D3(BJ)": 3.87}, "dipole_e_Å": 0.34}, {"state": "the path's start", "is": "a minimum", "energy_eV": -1.0, "lengths_Å": {"H124–O144": 1.88, "Ir127–O121": 4.07, "O121–H124": 0.97, "Ir127–O144": 2.02, "Ir127–O148": 2.0}}, {"state": "saddle 1", "is": "a saddle", "energy_eV": 0.37, "lengths_Å": {"H124–O144": 1.96, "Ir127–O121": 2.68, "O121–H124": 0.97, "Ir127–O144": 2.61, "Ir127–O148": 2.02}, "angles_deg": {"O121–H124–O144": 116, "Ir127–O144–H124": 71, "H124–O121–Ir127": 80, "O144–Ir127–O121": 57, "O148–Ir127–O121": 116}, "imaginary_wavenumber_per_cm": 95, "stiff_vibrations_per_cm": [1432, 1567, 3751], "bonded_neighbours_Å": {"O121": "H124 0.97, Hf97 2.03", "H124": "O121 0.97", "Ir127": "O130 1.96, O134 2.00, O158 2.01, O148 2.02, O162 2.05", "O144": "C143 1.26", "O148": "C146 1.28, Ir127 2.02"}, "bader_charges_e": {"O121": -1.24, "H124": 0.6, "Ir127": 1.61, "O144": -1.21, "O148": -1.15}, "gap_eV": {"r²SCAN+rVV10": 2.41, "HSE06-D3(BJ)": 3.54}, "dipole_e_Å": 0.45}, {"state": "intermediate 1", "is": "a minimum", "energy_eV": -2.2, "lengths_Å": {"H124–O144": 2.34, "Ir127–O121": 2.04, "O121–H124": 0.98, "Ir127–O144": 4.26, "Ir127–O148": 2.03}, "stiff_vibrations_per_cm": [1418, 1539, 3579], "bonded_neighbours_Å": {"O121": "H124 0.98, Ir127 2.04, Hf97 2.10", "H124": "O121 0.98", "Ir127": "O158 1.99, O130 2.00, O134 2.01, O162 2.02, O148 2.03, O121 2.04", "O144": "C143 1.27, Hf107 2.18", "O148": "C146 1.28, Ir127 2.03"}, "bader_charges_e": {"O121": -1.2, "H124": 0.62, "Ir127": 1.63, "O144": -1.26, "O148": -1.16}, "gap_eV": {"r²SCAN+rVV10": 2.43, "HSE06-D3(BJ)": 3.44}, "dipole_e_Å": 0.91, "other_bonds_since_the_reactants": "Hf107–O144 formed"}, {"state": "saddle 2", "is": "a saddle", "energy_eV": -1.08, "lengths_Å": {"H124–O144": 1.04, "Ir127–O121": 2.01, "O121–H124": 1.7, "Ir127–O144": 3.86, "Ir127–O148": 2.01}, "angles_deg": {"O121–H124–O144": 154, "Ir127–O144–H124": 17, "H124–O121–Ir127": 101, "O144–Ir127–O121": 41, "O148–Ir127–O121": 78}, "imaginary_wavenumber_per_cm": 135, "stiff_vibrations_per_cm": [1317, 1372, 1523, 2404], "bonded_neighbours_Å": {"O121": "Hf97 1.95, Ir127 2.01", "H124": "O144 1.04", "Ir127": "O158 1.99, O134 2.01, O148 2.01, O121 2.01, O162 2.02, O130 2.03", "O144": "H124 1.04, C143 1.33, Hf107 2.45", "O148": "C146 1.27, Ir127 2.01"}, "bader_charges_e": {"O121": -1.18, "H124": 0.67, "Ir127": 1.66, "O144": -1.25, "O148": -1.16}, "gap_eV": {"r²SCAN+rVV10": 1.63, "HSE06-D3(BJ)": 2.66}, "dipole_e_Å": 1.19, "other_bonds_since_the_reactants": "Hf107–O144 formed"}, {"state": "the path's end", "is": "a minimum", "energy_eV": -1.13, "lengths_Å": {"H124–O144": 1.01, "Ir127–O121": 1.98, "O121–H124": 2.31, "Ir127–O144": 3.98, "Ir127–O148": 2.04}, "stiff_vibrations_per_cm": [1459, 1492, 2942], "bonded_neighbours_Å": {"O121": "Hf97 1.90, Ir127 1.98", "H124": "O144 1.01", "Ir127": "O121 1.98, O158 1.99, O162 2.00, O134 2.01, O130 2.04, O148 2.04", "O144": "H124 1.01, C143 1.33, Hf107 2.46", "O148": "C146 1.28, Ir127 2.04"}, "bader_charges_e": {"O121": -1.16, "H124": 0.68, "Ir127": 1.67, "O144": -1.23, "O148": -1.16}, "gap_eV": {"r²SCAN+rVV10": 1.41, "HSE06-D3(BJ)": 2.37}, "dipole_e_Å": 1.26, "other_bonds_since_the_reactants": "Hf107–O144 formed"}, {"state": "the surface after the step", "is": "a minimum", "lengths_Å": {"Ir127–O121": 1.87}, "bonded_neighbours_Å": {"O121": "Ir127 1.87, Hf97 1.97", "Ir127": "O121 1.87, O162 1.98, O158 1.99, O134 2.01, O130 2.05"}, "bader_charges_e": {"O121": -1.1, "Ir127": 1.5}, "gap_eV": {"r²SCAN+rVV10": 1.84, "HSE06-D3(BJ)": 3.14}, "band_edges_from_the_vacuum_eV": {"r²SCAN+rVV10": {"highest_filled": -4.34, "lowest_empty": -2.5}, "HSE06-D3(BJ)": {"highest_filled": -5.05, "lowest_empty": -1.91}}, "dipole_e_Å": 0.69}, {"state": "the leaving gas", "is": "a molecule of C₅H₈O₂", "lengths_Å": {"H124–O144": 1.04}, "stiff_vibrations_per_cm": [1331, 1548, 1636, 2503], "bonded_neighbours_Å": {"H124": "O144 1.04", "O144": "H124 1.04, C143 1.31", "O148": "C146 1.25"}, "bader_charges_e": {"H124": 0.65, "O144": -1.2, "O148": -1.2}, "homo_lumo_gap_eV": {"r²SCAN+rVV10": 4.03, "HSE06-D3(BJ)": 4.89}}]}, "structures": {"about": "Positions in Å of the reacting groups and the atoms that hold them, with the vacuum along +z. The slab is periodic in its plane, so two bonded atoms may be printed a cell apart. The minima and saddles are r²SCAN+rVV10's.", "the path's start": "Hf97 8.26 9.28 14.84; Hf107 11.27 10.82 15.02; O121 8.14 8.84 16.76; H124 7.46 9.05 17.41; Ir127 5.92 8.29 20.13; C128 4.38 4.85 22.09; C129 5.21 5.70 21.17; O130 5.00 6.95 21.29; C131 6.12 5.09 20.31; C132 6.99 5.71 19.39; C133 7.91 4.84 18.59; O134 7.07 6.96 19.16; H135 4.58 3.79 21.97; H136 4.57 5.14 23.12; H137 3.32 5.04 21.90; H138 6.19 4.01 20.35; H139 8.42 4.12 19.23; H140 8.64 5.45 18.06; H141 7.33 4.27 17.85; C142 8.00 11.64 18.47; C143 7.62 10.54 19.41; O144 6.69 9.76 18.97; C145 8.30 10.41 20.62; C146 8.14 9.42 21.60; C147 9.05 9.40 22.79; O148 7.28 8.48 21.59; H149 8.71 11.24 17.73; H150 7.13 11.99 17.91; H151 8.47 12.47 18.98; H152 9.06 11.15 20.81; H153 8.45 9.40 23.70; H154 9.73 10.25 22.80; H155 9.64 8.48 22.78; C156 3.19 11.27 21.45; C157 3.76 10.10 20.70; O158 4.92 9.74 21.09; C159 3.00 9.50 19.68; C160 3.36 8.43 18.86; C161 2.29 7.77 18.05; O162 4.52 7.90 18.75; H163 3.16 11.03 22.52; H164 2.20 11.54 21.11; H165 3.86 12.13 21.34; H166 1.99 9.88 19.55; H167 2.74 7.22 17.23; H168 1.78 7.03 18.68; H169 1.55 8.47 17.67", "saddle 1": "Hf97 8.25 9.27 14.80; Hf107 11.26 10.82 15.05; O121 8.02 8.56 16.69; H124 8.85 8.68 17.18; Ir127 7.06 8.63 19.20; C128 4.64 6.61 21.98; C129 5.64 6.81 20.88; O130 5.85 8.06 20.63; C131 6.22 5.72 20.25; C132 7.20 5.74 19.24; C133 7.67 4.46 18.64; O134 7.73 6.79 18.75; H135 4.42 5.55 22.13; H136 5.03 7.03 22.90; H137 3.72 7.14 21.75; H138 5.89 4.74 20.57; H139 7.47 3.61 19.29; H140 8.73 4.52 18.40; H141 7.13 4.30 17.70; C142 9.96 12.34 18.73; C143 9.42 11.02 19.22; O144 8.94 10.24 18.36; C145 9.54 10.73 20.59; C146 9.16 9.54 21.19; C147 9.60 9.23 22.59; O148 8.45 8.61 20.67; H149 10.92 12.18 18.22; H150 9.28 12.77 18.00; H151 10.13 13.04 19.55; H152 10.06 11.45 21.21; H153 8.72 9.10 23.23; H154 10.23 10.01 23.00; H155 10.14 8.29 22.59; C156 5.14 12.41 19.47; C157 5.33 10.94 19.25; O158 6.48 10.51 19.59; C159 4.28 10.18 18.72; C160 4.34 8.86 18.28; C161 3.08 8.08 18.11; O162 5.43 8.21 18.04; H163 5.62 12.73 20.40; H164 4.08 12.69 19.49; H165 5.62 12.95 18.65; H166 3.30 10.63 18.72; H167 3.22 7.21 17.47; H168 2.79 7.70 19.10; H169 2.25 8.68 17.73", "saddle 2": "Hf97 8.27 9.29 14.93; Hf107 11.26 10.82 15.12; O121 8.25 9.17 16.88; H124 9.62 9.98 17.47; Ir127 7.30 8.69 18.58; C128 5.56 7.12 22.17; C129 6.31 7.17 20.87; O130 6.42 8.34 20.38; C131 6.80 5.99 20.31; C132 7.50 5.83 19.11; C133 7.86 4.47 18.62; O134 7.86 6.78 18.33; H135 5.53 6.12 22.59; H136 6.04 7.80 22.89; H137 4.55 7.49 22.02; H138 6.60 5.08 20.86; H139 7.73 3.71 19.39; H140 8.88 4.47 18.24; H141 7.21 4.21 17.77; C142 11.60 12.54 18.25; C143 10.75 11.35 18.50; O144 10.39 10.68 17.41; C145 10.34 11.08 19.79; C146 9.40 10.09 20.12; C147 8.73 10.07 21.46; O148 9.12 9.23 19.24; H149 12.48 12.31 17.64; H150 11.00 13.26 17.69; H151 11.93 12.98 19.18; H152 10.68 11.75 20.56; H153 7.67 10.27 21.33; H154 9.17 10.79 22.14; H155 8.80 9.06 21.88; C156 5.52 12.53 18.88; C157 5.65 11.05 18.72; O158 6.85 10.62 18.83; C159 4.52 10.25 18.48; C160 4.47 8.89 18.17; C161 3.15 8.19 18.19; O162 5.49 8.14 17.90; H163 6.05 12.86 19.77; H164 4.48 12.84 18.93; H165 6.00 13.01 18.02; H166 3.56 10.75 18.57; H167 3.19 7.25 17.64; H168 2.92 7.94 19.23; H169 2.34 8.81 17.79", "the path's end": "Hf97 8.25 9.29 14.93; Hf107 11.26 10.82 15.12; O121 8.09 9.11 16.82; H124 9.99 10.04 17.76; Ir127 7.38 8.75 18.63; C128 5.81 7.23 22.32; C129 6.50 7.27 20.98; O130 6.62 8.44 20.49; C131 6.93 6.07 20.39; C132 7.56 5.89 19.16; C133 7.86 4.52 18.66; O134 7.91 6.83 18.36; H135 5.78 6.23 22.74; H136 6.32 7.90 23.01; H137 4.79 7.60 22.20; H138 6.73 5.17 20.95; H139 7.75 3.76 19.43; H140 8.87 4.49 18.24; H141 7.19 4.29 17.83; C142 11.70 12.75 18.29; C143 10.93 11.52 18.56; O144 10.60 10.80 17.49; C145 10.53 11.16 19.83; C146 9.60 10.14 20.07; C147 9.01 9.95 21.42; O148 9.25 9.39 19.10; H149 12.62 12.56 17.72; H150 11.06 13.40 17.69; H151 11.95 13.25 19.22; H152 10.84 11.79 20.65; H153 7.94 10.20 21.39; H154 9.51 10.56 22.17; H155 9.07 8.89 21.70; C156 5.59 12.58 18.88; C157 5.73 11.10 18.74; O158 6.93 10.67 18.86; C159 4.60 10.30 18.51; C160 4.54 8.92 18.27; C161 3.22 8.23 18.27; O162 5.55 8.15 18.07; H163 6.10 12.92 19.78; H164 4.55 12.90 18.90; H165 6.10 13.04 18.02; H166 3.64 10.80 18.56; H167 3.27 7.28 17.74; H168 2.95 8.00 19.31; H169 2.43 8.85 17.84"}, "notes_on_the_results": {"doubts": ["In saddle 1 the molecule comes within 2.5 Å of its periodic image, so the values are those of a crowded layer.", "This path's product lies 1.9 eV above the lowest that was found in r²SCAN+rVV10, so the rise to it is this path's alone, and the step's may be far lower.", "The relaxation of the arriving gas ran out of steps, with a largest force of 0.04 eV/Å."]}, "run_times": ["search for the step's paths with the learned potential PET-MAD and D3(BJ) (169 atoms): 9,097 s on 16 vCPUs (AMD EPYC).", "first guesses at the step's saddles with the learned potential PET-MAD and D3(BJ), 2 runs (169 atoms): 1,074 to 1,102 s each on 16 vCPUs (AMD EPYC).", "searches for saddles and their ends with a learned potential, and not DFT, 3 runs (169 atoms): 39 to 296 s each on one shared H100.", "turning groups about their bonds, with no energies: 4 s on 4 vCPUs (AMD EPYC).", "relaxations with a learned potential, and not DFT, 2 runs (154 to 169 atoms): 70 to 85 s each on one shared H100.", "checks of the proposed structures with the learned potential PET-MAD and D3(BJ), 2 runs (169 atoms): 155 to 727 s each on 8 vCPUs (AMD EPYC).", "r²SCAN+rVV10 relaxation in our DFT code, with the learned potential PET-MAD choosing the steps, 12 runs (126 to 169 atoms): 47 to 1,204 s each on 16 vCPUs (AMD EPYC, Intel Xeon).", "r²SCAN+rVV10 single point in our DFT code, with a search for lower electronic states, 16 runs (126 to 169 atoms): 109 to 922 s each on 16 vCPUs (AMD EPYC, AMD EPYC 9755, Intel Xeon).", "r²SCAN+rVV10 relaxation of a molecule in our DFT code, with the learned potential PET-MAD choosing the steps, 2 runs (43 atoms): 656 to 686 s each on 16 vCPUs (AMD EPYC, AMD EPYC 9R45).", "r²SCAN+rVV10 single point of a molecule in our DFT code, with a search for lower electronic states (43 atoms): 65 s on 16 vCPUs (AMD EPYC).", "r²SCAN+rVV10 search for saddles and their ends in our DFT code, with the learned potential PET-MAD choosing the steps, 3 runs (169 atoms): 2,565 to 8,667 s each on 16 vCPUs (AMD EPYC, Intel Xeon).", "search for the lowest product with the learned potential PET-MAD and D3(BJ) (169 atoms): 1,061 s on 16 vCPUs (AMD EPYC).", "r²SCAN+rVV10 relaxation of a molecule in our DFT code, with the learned potential PET-MAD choosing the steps, 2 runs (15 atoms): 53 to 58 s each on 8 vCPUs (Intel Xeon).", "r²SCAN+rVV10 single point of a molecule in our DFT code, with a search for lower electronic states, 2 runs (15 atoms): 45 to 55 s each on 8 vCPUs (Intel Xeon).", "rev-vdW-DF2 single point in our DFT code, with a search for lower electronic states, 2 runs (126 to 154 atoms): 84 to 152 s each on 16 vCPUs (AMD EPYC, Intel Xeon).", "RPBE single point in our DFT code, with a search for lower electronic states, 2 runs (126 to 154 atoms): 46 to 102 s each on 16 vCPUs (AMD EPYC, Intel Xeon).", "HSE06-D3(BJ) single point in our DFT code, with a search for lower electronic states (154 atoms): 1,282 s on 16 vCPUs (Intel Xeon 6975P-C).", "ωB97M-V single point in our DFT code, with a search for lower electronic states (154 atoms): 4,671 s on 16 vCPUs (Intel Xeon).", "rev-vdW-DF2 single point of a molecule in our DFT code, with a search for lower electronic states (43 atoms): 114 s on 16 vCPUs (Intel Xeon).", "RPBE single point of a molecule in our DFT code, with a search for lower electronic states (43 atoms): 22 s on 16 vCPUs (AMD EPYC).", "HSE06-D3(BJ) single point of a molecule in our DFT code, with a search for lower electronic states (43 atoms): 166 s on 16 vCPUs (AMD EPYC).", "a run of our DFT code that needed more memory, 2 runs (43 to 154 atoms): 166 to 3,086 s each on 16 vCPUs (AMD EPYC, Intel Xeon).", "ωB97M-V single point of a molecule in our DFT code, with a search for lower electronic states (43 atoms): 230 s on 32 vCPUs (Intel Xeon).", "rev-vdW-DF2 single point of a molecule in our DFT code, with a search for lower electronic states (15 atoms): 22 s on 8 vCPUs (AMD EPYC).", "RPBE single point of a molecule in our DFT code, with a search for lower electronic states (15 atoms): 35 s on 8 vCPUs (Intel Xeon).", "HSE06-D3(BJ) single point of a molecule in our DFT code, with a search for lower electronic states (15 atoms): 81 s on 8 vCPUs (Intel Xeon).", "ωB97M-V single point of a molecule in our DFT code, with a search for lower electronic states (15 atoms): 74 s on 8 vCPUs (AMD EPYC).", "HSE06-D3(BJ) single point in our DFT code, with a search for lower electronic states (126 atoms): 20 s on one H200.", "ωB97M-V single point in our DFT code, with a search for lower electronic states (126 atoms): 53 s on one H200.", "rev-vdW-DF2 single points on 6 structures in our DFT code, with a search for lower electronic states (169 atoms): 596 s on 16 vCPUs (AMD EPYC).", "RPBE single points on 6 structures in our DFT code, with a search for lower electronic states (169 atoms): 830 s on 16 vCPUs (Intel Xeon).", "HSE06-D3(BJ) single points on 6 structures in our DFT code, with a search for lower electronic states (169 atoms): 12,400 s on 16 vCPUs (Intel Xeon).", "ωB97M-V single points on 6 structures in our DFT code, with a search for lower electronic states (169 atoms): 554 s on one H100.", "r²SCAN+rVV10 force constants by finite differences in our DFT code, 8 runs (43 to 169 atoms): 276 to 2,716 s each on 16 vCPUs (AMD EPYC, Intel Xeon, Intel Xeon 6975P-C).", "r²SCAN+rVV10 force constants by finite differences in our DFT code (15 atoms): 105 s on 8 vCPUs (AMD EPYC)."]}